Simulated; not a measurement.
{"formula": "C10H12AgF3N2O2", "space_group": "P-1", "property": "orbital make-up of the electronic states", "method": {"name": "r²SCAN+rVV10, with Löwdin's projections of the states", "program": "our DFT code", "known_error": "In our tests on 61 crystals, our DFT code and VASP agreed within 0.05 eV on a centre and 1 point on a share nine times in ten, but another choice of orbitals often changes a share by 10 to 60% of itself, and typically moves a centre by 0.1 eV, or by 0.3 for an early metal's d and 0.7 for a metal's p."}, "notes": ["Our DFT code projects the states on free atoms' orbitals, made orthogonal by Löwdin's method, and our own script averages over energy, so counts and shares are approximate.", "A shell's centre is the mean energy of the middle 80% of its filled states, over all its element's atoms, and its marks are the means around their 10% and 90% points. Its count includes its share of the bonds, so a formally empty shell has one too.", "Energies are from the valence-band top, and states are counted down to −12 eV. A shell may have gaps between its marks, so its centre is a mean and needn't be a level. Weight in a distant band can pull a mark far out, and the centre too.", "The shares of the highest filled and the lowest empty state are means over any states that are degenerate with them. Those within 0.3 eV can differ, since a flatter band nearby can outweigh that state.", "The rest of the states lies in shells that aren't named, such as most elements' outer s, or in no orbital, as between the atoms. Most metals' empty p shells aren't projected on, so their neighbours' counts and shares take in part of that weight.", "The remaining notes are on the crystal's structure and ground state.", "r²SCAN+rVV10 puts Cu's and Ag's filled d levels too high, so such a compound's gap is typically 0.6 to 1.1 eV too narrow, and can close."], "caution": "Some of these results are doubtful; see the notes after them.", "structure": {"cell": {"a": 8.987, "b": 8.628, "c": 9.433, "alpha": 114.51, "beta": 117.9, "gamma": 93.98}, "sites": [["Ag", "2i", 0.1069, 0.1195, 0.2634], ["C", "2i", 0.113, 0.6252, 0.6827], ["C", "2i", 0.1532, 0.4722, 0.5993], ["C", "2i", 0.1656, 0.278, 0.0106], ["C", "2i", 0.1911, 0.9275, 0.5077], ["C", "2i", 0.2252, 0.4765, 0.1659], ["C", "2i", 0.2334, 0.7683, 0.882], ["C", "2i", 0.3164, 0.4362, 0.7078], ["C", "2i", 0.3525, 0.9654, 0.5029], ["C", "2i", 0.4908, 0.1469, 0.278], ["C", "2i", 0.4954, 0.0694, 0.394], ["O", "2i", 0.0556, 0.1703, 0.0027], ["O", "2i", 0.2355, 0.2465, 0.9208], ["N", "2i", 0.0392, 0.3508, 0.4176], ["N", "2i", 0.3508, 0.0345, 0.3988], ["H", "2i", 0.0768, 0.933, 0.3969], ["H", "2i", 0.1568, 0.7935, 0.489], ["H", "2i", 0.2135, 1.0249, 0.6418], ["H", "2i", 0.1765, 0.763, 0.9608], ["H", "2i", 0.2437, 0.9001, 0.892], ["H", "2i", 0.3018, 0.3931, 0.7962], ["H", "2i", 0.3383, 0.3297, 0.6134], ["H", "2i", 0.3658, 0.7569, 0.9462], ["H", "2i", 0.3552, 0.1392, 0.188], ["H", "2i", 0.4349, 0.5554, 0.7997], ["H", "2i", 0.4245, 0.7119, 0.6341], ["H", "2i", 0.46, 0.9248, 0.8078], ["F", "2i", 0.0907, 0.5231, 0.18], ["F", "2i", 0.3004, 0.5974, 0.1445], ["F", "2i", 0.348, 0.4974, 0.3332]], "relaxed_in": "r²SCAN+rVV10", "starting_structure": "a measured one from the Crystallography Open Database"}, "values": {"filled_shells": {"Ag 4d": {"electrons_per_atom": 9.9, "centre_eV": -1.6, "lower_mark_eV": -3.4, "upper_mark_eV": -0.4}, "C 2p": {"electrons_per_atom": 2.6, "centre_eV": -5.6, "lower_mark_eV": -10.1, "upper_mark_eV": -2.4}, "O 2p": {"electrons_per_atom": 4.7, "centre_eV": -3.46, "lower_mark_eV": -7.1, "upper_mark_eV": -0.8}, "N 2p": {"electrons_per_atom": 3.6, "centre_eV": -4.96, "lower_mark_eV": -10.0, "upper_mark_eV": -1.4}, "H 1s": {"electrons_per_atom": 0.7, "centre_eV": -5.37, "lower_mark_eV": -10.1, "upper_mark_eV": -3.3}, "F 2p": {"electrons_per_atom": 5.1, "centre_eV": -6.45, "lower_mark_eV": -9.9, "upper_mark_eV": -4.7}}, "shares_within_0.3_eV_of_the_valence_band_top_percent": {"Ag 4d": 48, "N 2p": 17, "O 2p": 17, "C 2p": 8, "H 1s": 1, "F 2p": 1, "the rest": 8}, "shares_within_0.3_eV_of_the_conduction_band_bottom_percent": {"N 2p": 50, "C 2p": 39, "H 1s": 4, "Ag 4d": 2, "the rest": 5}, "shares_of_the_highest_filled_state_percent": {"Ag 4d": 46, "N 2p": 18, "O 2p": 17, "C 2p": 9, "H 1s": 1, "F 2p": 1, "the rest": 8}, "shares_of_the_lowest_empty_state_percent": {"N 2p": 49, "C 2p": 38, "H 1s": 5, "Ag 4d": 1, "the rest": 5}}, "ground_state": {"method": "r²SCAN+rVV10", "program": "our DFT code", "energy_above_hull_meV_per_atom": 263, "magnetic_order": "none"}, "notes_on_the_results": {"notes": ["What a shell has below the lowest energy that is counted, as in the 2s bands of N, O and F, is left out, so its count can be short. That limit may run through a band here, so the marks and centres of C 2p, N 2p and H 1s may depend on it.", "The remaining notes are on the crystal's structure and ground state.", "Its volume ends 8% smaller than in the measured structure from which it began. The calculation leaves out thermal and zero-point expansion."]}, "run_times": {"this_property": ["Our DFT code, r²SCAN+rVV10 single point with density of states (60 atoms, 4×4×4 k-mesh, 8×8×8 k-mesh for the density of states): 2.9 min on 16 vCPUs (AMD EPYC)."]}}